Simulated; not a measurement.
{"formula": "ScRh", "space_group": "Pm-3m", "property": "phonon-limited electrical resistivity", "method": {"name": "Harmonic phonons and their coupling to the electrons by linear response in r²SCAN, without spin–orbit coupling, and then the Boltzmann equation, whose result our own script scales to the converged plasma energy", "program": "dft", "known_error": "In our tests it gave 0.35 to 1.6 times the measured resistivities of 37 compounds, and typically 0.85 times."}, "notes": ["The mesh of phonons stands for a supercell 14 Å wide. The electrons' smearing of 0.4 eV, with which the phonons were calculated, can hide a weak charge-density wave. For the sums over the Fermi surface, the phonons and their coupling were interpolated onto a much denser mesh.", "The wire is a square one along an edge of the cubic cell, whose walls scatter every electron diffusely. Wires in other directions may differ: in our two tests on cubic metals, they gave up to 7% more in NiAl, and about twice as much in ReO₃.", "In our tests on 20 superconductors, λ in r²SCAN was typically 1.5 times the value inferred from experiment."], "structure": {"cell": {"a": 3.21}, "sites": [["Sc", "1a", 0, 0, 0], ["Rh", "1b", 0.5, 0.5, 0.5]], "relaxed_in": "r²SCAN", "starting_structure": "a measured one from the Crystallography Open Database"}, "values": {"resistivity_300K_microohm_cm": 3.7, "resistivity_rise_300K_percent_per_K": 0.37, "resistivity_77K_microohm_cm": 0.53, "resistivity_of_8nm_wire_along_best_of_three_axes_300K_microohm_cm": 24, "current_weighted_mean_free_path_300K_nm": 50, "drude_lifetime_300K_fs": 65, "electronic_thermal_conductivity_by_wiedemann_franz_300K_W_per_m_K": 200, "plasma_energy_eV": 4.5, "root_mean_square_fermi_speed_1e6_m_per_s": 0.7, "states_of_both_spins_at_fermi_level_per_eV_per_atom": 0.26, "electron_phonon_coupling_lambda": 0.06, "transport_electron_phonon_coupling": 0.07, "phonon_energy_below_which_half_of_the_transport_coupling_lies_meV": 19, "phonon_energy_below_which_half_of_the_resistivity_at_77K_lies_meV": 15}, "ground_state": {"method": "r²SCAN", "program": "dft", "energy_above_hull_meV_per_atom": 0, "magnetic_order": "none"}, "notes_on_the_results": {"notes": ["In μΩ cm, the resistivity is 1207 times the transport coupling, λ_tr, over the square of the plasma energy in eV, times 0.94 for how fully 300 K excites the phonons, and times 0.98 for the rest: the current favours the states that scatter least, and the bands change within kT of the Fermi level. The rise with temperature and the value at 77 K are by Ziman's formula, which at 77 K lay 10 to 80% above the full Boltzmann equation in our tests.", "The mean free path isn't scaled to the converged plasma energy, and its convergence with the mesh for the Fermi surface wasn't checked. With an eighth of the points on the mesh for the Fermi surface, the resistivity comes out 1% higher, and the wire's differs by under 1%. The full mesh's density of states is within 3% of the converged one. The phonons' own mesh wasn't refined. At q = (0.5, 0, 0) and q = (0.5, 0.5, 0) in the reciprocal axes of the cell that is given, where a distortion would double the primitive cell, the phonons are merely interpolated, so an instability there could be missed."]}, "run_times": {"this_property": ["r²SCAN single point (2 atoms, 256 k-points): 3 s on 4 vCPUs (Intel Xeon 6975P-C).", "r²SCAN relaxation, 2 runs (2 atoms, 2 steps): 4 s (2,916 k-points) and 7 s (6,912 k-points) on 4 vCPUs.", "r²SCAN DFPT electron–phonon coupling with its ground state, Boltzmann resistivity and Eliashberg equations (2 atoms, 1,458 k-points, 54-point q-mesh, 35,152-point fine k- and q-mesh): 3.5 min on 16 vCPUs (AMD EPYC).", "Together these used 57 vCPU-minutes."]}}